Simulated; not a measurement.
{"formula": "CaRuBO5", "space_group": "C2/c", "property": "a calculation that gave no result", "of": {"calculation": "a fit to the energies of spin orders", "settings": {"transition": "Néel"}}, "method": {"name": "a fit to the energies of spin orders, for the crystal as relaxed in r²SCAN", "program": "The DFT code for the ground state"}, "notes": ["The remaining notes are on the crystal's structure and ground state.", "r²SCAN can choose the wrong magnetic order, or give one to a crystal that really has none."], "caution": "The crystal's structure or ground state is in some doubt; see the notes after the results.", "structure": {"cell": {"a": 6.307, "b": 8.358, "c": 6.933, "beta": 114.68}, "sites": [["Ca", "4e", 0, 0.3449, 0.25], ["Ru", "4a", 0, 0, 0], ["B", "4e", 0, 0.6895, 0.25], ["O", "4e", 0, 0.0773, 0.25], ["O", "8f", 0.1032, 0.2138, 0.6318], ["O", "8f", 0.1762, 0.4212, 0.9083]], "relaxed_in": "r²SCAN", "starting_structure": "a calculated one from the Alexandria database"}, "ground_state": {"method": "r²SCAN", "program": "dft", "energy_above_hull_meV_per_atom": 70, "magnetic_order": "antiferromagnetic"}, "notes_on_the_results": {"notes": ["The calculation in r²SCAN gave no ordering temperature. The couplings were to be fitted to the energies of collinear orders. 16 runs were made, in cells of up to 32 atoms, of which 2 are left out, for moments that changed their sizes or directions. The k-meshes have 60 to 120 points. That leaves too few to fix the couplings, so there are no values. Spins that turn over or change size with their order don't follow a Heisenberg model.", "The remaining notes are on the crystal's structure and ground state.", "Without a U, the gap in r²SCAN of a compound with moments on an open d shell can be several times too narrow.", "The ground state leaves out spin–orbit coupling, which is strong on Ru, and can change or remove the moments, and with them the order and any gap."]}, "run_times": {"this_calculation": ["r²SCAN single point, 16 runs (spin-polarised): from 8 s (16 atoms, 120 k-points) to 40 s (32 atoms, 64 k-points) on 16 vCPUs (Intel Xeon), summing to 6.8 min."]}}